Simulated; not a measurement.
{"formula": "C6H9BrN4O", "space_group": "P-1", "property": "electric field gradients and quadrupole couplings", "method": {"name": "r²SCAN+rVV10", "program": "dft", "known_error": "In our tests on 74 crystals, 83 quadrupole couplings of various elements lay typically 10% from the measured ones, and within 25% four times in five, though small ones can be far off."}, "notes": ["The gradients are for atoms at rest. Vzz is the tensor's principal value of largest size. A coupling is the size of eQVzz/h, for the isotope's tabulated quadrupole moment Q (Stone, IAEA, INDC(NDS)-0833, 2021). A site's number counts its element's sites in the structure's order.", "Our tests had no ²H, and no ¹⁴N in a molecule. Where water or a CH₃, NH₃ or NH₄ group turns, a measured coupling is an average, and can be far smaller.", "The remaining notes are on the crystal's structure and ground state.", "In a crystal of molecules, the gap in r²SCAN+rVV10 was typically 35 to 45% narrower than by G₀W₀ in our tests."], "caution": "Some of these results are doubtful; see the notes after them.", "values": {"sites": {"C1": {"Vzz_1e21_V_per_m2": -2.0, "asymmetry": 0.81}, "C2": {"Vzz_1e21_V_per_m2": -2.61, "asymmetry": 0.26}, "C3": {"Vzz_1e21_V_per_m2": 1.28, "asymmetry": 0.08}, "C4": {"Vzz_1e21_V_per_m2": 0.83, "asymmetry": 0.71}, "C5": {"Vzz_1e21_V_per_m2": -2.54, "asymmetry": 0.24}, "C6": {"Vzz_1e21_V_per_m2": -2.46, "asymmetry": 0.21}, "H1": {"Vzz_1e21_V_per_m2": 2.82, "asymmetry": 0.08, "isotope": "2H", "quadrupole_coupling_size_MHz": 0.195, "highest_NQR_line_MHz": 0.15}, "H2": {"Vzz_1e21_V_per_m2": 2.05, "asymmetry": 0.24, "isotope": "2H", "quadrupole_coupling_size_MHz": 0.142, "highest_NQR_line_MHz": 0.115}, "H3": {"Vzz_1e21_V_per_m2": 2.74, "asymmetry": 0.09, "isotope": "2H", "quadrupole_coupling_size_MHz": 0.189, "highest_NQR_line_MHz": 0.146}, "H4": {"Vzz_1e21_V_per_m2": 3.73, "asymmetry": 0.11, "isotope": "2H", "quadrupole_coupling_size_MHz": 0.258, "highest_NQR_line_MHz": 0.2}, "H5": {"Vzz_1e21_V_per_m2": 1.53, "asymmetry": 0.35, "isotope": "2H", "quadrupole_coupling_size_MHz": 0.106, "highest_NQR_line_MHz": 0.089}, "H6": {"Vzz_1e21_V_per_m2": 2.81, "asymmetry": 0.09, "isotope": "2H", "quadrupole_coupling_size_MHz": 0.194, "highest_NQR_line_MHz": 0.15}, "H7": {"Vzz_1e21_V_per_m2": 2.94, "asymmetry": 0.18, "isotope": "2H", "quadrupole_coupling_size_MHz": 0.203, "highest_NQR_line_MHz": 0.161}, "H8": {"Vzz_1e21_V_per_m2": 2.82, "asymmetry": 0.1, "isotope": "2H", "quadrupole_coupling_size_MHz": 0.195, "highest_NQR_line_MHz": 0.151}, "H9": {"Vzz_1e21_V_per_m2": 3.54, "asymmetry": 0.12, "isotope": "2H", "quadrupole_coupling_size_MHz": 0.245, "highest_NQR_line_MHz": 0.191}, "O": {"Vzz_1e21_V_per_m2": -13.7, "asymmetry": 0.79, "isotope": "17O", "quadrupole_coupling_size_MHz": 8.45, "highest_NQR_line_MHz": 2.31}, "N1": {"Vzz_1e21_V_per_m2": 6.98, "asymmetry": 0.54, "isotope": "14N", "quadrupole_coupling_size_MHz": 3.45, "highest_NQR_line_MHz": 3.05}, "N2": {"Vzz_1e21_V_per_m2": 7.73, "asymmetry": 0.85, "isotope": "14N", "quadrupole_coupling_size_MHz": 3.82, "highest_NQR_line_MHz": 3.68}, "N3": {"Vzz_1e21_V_per_m2": 7.13, "asymmetry": 0.43, "isotope": "14N", "quadrupole_coupling_size_MHz": 3.53, "highest_NQR_line_MHz": 3.02}, "N4": {"Vzz_1e21_V_per_m2": -5.69, "asymmetry": 0.99, "isotope": "14N", "quadrupole_coupling_size_MHz": 2.81, "highest_NQR_line_MHz": 2.8}, "Br": {"Vzz_1e21_V_per_m2": -6.51, "asymmetry": 0.77, "Vzz_axis": "at 76° to the line to its nearest atom, an H", "isotope": "79Br", "quadrupole_coupling_size_MHz": 48.6, "highest_NQR_line_MHz": 26.6}}}, "structure": {"cell": {"a": 6.903, "b": 8.497, "c": 8.927, "alpha": 112.14, "beta": 111.05, "gamma": 97.1}, "sites": [["C", "2i", 0.2305, 0.2799, 0.4116], ["C", "2i", 0.2318, 0.5814, 0.287], ["C", "2i", 0.2455, 0.5971, 0.4522], ["C", "2i", 0.2474, 0.4594, 0.5098], ["C", "2i", 0.2564, 0.774, 0.5478], ["C", "2i", 0.2663, 0.4748, 0.6753], ["H", "2i", 0.2137, 0.2117, 0.2759], ["H", "2i", 0.24, 0.7776, 0.1898], ["H", "2i", 0.2231, 0.4687, 0.1723], ["H", "2i", 0.2288, 0.9064, 0.0078], ["H", "2i", 0.2433, 0.9882, 0.4688], ["H", "2i", 0.2637, 0.8458, 0.6796], ["H", "2i", 0.2606, 0.2743, 0.7641], ["H", "2i", 0.2778, 0.5855, 0.7923], ["H", "2i", 0.4297, 0.8382, 0.0504], ["O", "2i", 0.2796, 0.8139, 0.0355], ["N", "2i", 0.2338, 0.7388, 0.2871], ["N", "2i", 0.2393, 0.193, 0.5096], ["N", "2i", 0.2498, 0.8557, 0.4449], ["N", "2i", 0.2624, 0.3144, 0.6695], ["Br", "2i", 0.2325, 0.1493, 0.944]], "relaxed_in": "r²SCAN+rVV10", "starting_structure": "a measured one from the Crystallography Open Database"}, "ground_state": {"method": "r²SCAN+rVV10", "program": "dft", "energy_above_hull_meV_per_atom": 219, "magnetic_order": "none"}, "notes_on_the_results": {"notes": ["By Löwdin's projections, Br's p orbital along the axis of Vzz holds 1.94 electrons, and the two across it 1.87 each on average. These counts move charge from anions to cations, so they compare only between sites with like neighbours, and to about 0.03 electron. In our tests an imbalance of under 0.2 electron followed the gradient poorly.", "Where the asymmetry is near 1, Vzz's sign and axis say little.", "The remaining notes are on the crystal's structure and ground state.", "Its volume ends 6% smaller than in the measured structure from which it began. The calculation leaves out thermal and zero-point expansion."]}, "run_times": {"this_property": ["r²SCAN+rVV10 single point with electric field gradients (42 atoms, 96 k-points): 22 s on 16 vCPUs (AMD EPYC).", "r²SCAN+rVV10 single point (42 atoms, 96 k-points): 29 s on 16 vCPUs (AMD EPYC).", "Together these used 14 vCPU-minutes."]}}